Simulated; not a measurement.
{"formula": "MnPt6Zn5", "space_group": "Cmmm", "property": "magnetic moments under pressure", "method": {"name": "r²SCAN, from cells of slightly less and more volume with the shape and atoms relaxed, at 0 K", "program": "dft", "known_error": "In our tests of r²SCAN on three strongly magnetic metals, the net moment's fall with pressure was within 12% of the measured one in two of them, but three times too small in YFe₂, and in 29 crystals whose d ln m/d ln V was 1 or more, another meta-GGA found no magnetic order in half, and typically differed by a factor of two in the rest."}, "notes": ["The values leave out spin–orbit coupling.", "The remaining notes are on the crystal's structure and ground state.", "r²SCAN can give a metal moments that are too large, or that the real one lacks, and can choose the wrong order."], "structure": {"cell": {"a": 4.039, "b": 12.118, "c": 6.998}, "sites": [["Mn", "2a", 0, 0, 0], ["Pt", "4l", 0, 0.5, 0.2531], ["Pt", "8n", 0, 0.1673, 0.2517], ["Zn", "2d", 0, 0, 0.5], ["Zn", "4i", 0, 0.334, 0], ["Zn", "4j", 0, 0.3339, 0.5]], "relaxed_in": "r²SCAN", "starting_structure": "a calculated one from the Alexandria database"}, "values": {"log_moment_slope_with_log_volume": 0.29, "hydrostatic_bulk_modulus_GPa": 192}, "ground_state": {"method": "r²SCAN", "program": "dft", "energy_above_hull_meV_per_atom": 7, "magnetic_order": "antiferromagnetic"}, "notes_on_the_results": {"notes": ["With 2% less and more volume (steps of 0.02 in ln V), and the shape and atoms relaxed, in the same magnetic order, the pressure changes by +4.04 and −3.65 GPa, which is a bulk modulus of 192 GPa. Each 1% of volume changes a by 0.28%, b by 0.29% and c by 0.43%.", "The integral of the spin density's size, which is 0.41 μB per atom, changes by −0.59% when squeezed and by +0.56% when stretched, so d ln m/d ln V is 0.29."]}, "run_times": {"this_property": ["r²SCAN relaxation in a fixed cell, 6 runs (24 atoms, 270 k-points, spin-polarised): from 45 s (2 steps) to 81 s (3 steps) on 16 vCPUs, summing to 6.1 min."]}}